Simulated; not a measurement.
{"formula": "MnFeAl", "space_group": "I4mm", "property": "magnetic moments under pressure", "method": {"name": "r²SCAN, from cells of slightly less and more volume with the shape and atoms relaxed, at 0 K", "program": "dft", "known_error": "In our tests of r²SCAN on three strongly magnetic metals, the net moment's fall with pressure was within 12% of the measured one in two of them, but three times too small in YFe₂, and in 29 crystals whose d ln m/d ln V was 1 or more, another meta-GGA found no magnetic order in half, and typically differed by a factor of two in the rest."}, "notes": ["r²SCAN can give V, Cr or Mn moments that are too large, or that the real metal lacks, and may then make it far too soft. In one test, on ten metals in which a third or more of the atoms were of those elements and had at least 1 μB, three bulk moduli were 24 to 43% below the measured ones, and the rest within 18%.", "The remaining notes are on the crystal's structure and ground state.", "r²SCAN puts the magnetic metals Cr, Fe and Co too low in energy beside many of their compounds, so one that has been made can seem unstable, most of all where that element is among its competing phases.", "r²SCAN can give a metal moments that are too large, or that the real one lacks, and can choose the wrong order.", "r²SCAN's large moments on Mn made several metals' volumes over 5% too large in our tests."], "caution": "Some of these results are doubtful; see the notes after them.", "values": {"log_moment_slope_with_log_volume": 0.82, "hydrostatic_bulk_modulus_GPa": 107}, "structure": {"cell": {"a": 3.054, "c": 8.542}, "sites": [["Mn", "2a", 0, 0, 0], ["Fe", "2a", 0, 0, 0.337], ["Al", "2a", 0, 0, 0.6789]], "relaxed_in": "r²SCAN", "starting_structure": "a calculated one from the Alexandria database"}, "ground_state": {"method": "r²SCAN", "program": "dft", "energy_above_hull_meV_per_atom": 96, "magnetic_order": "ferromagnetic"}, "notes_on_the_results": {"notes": ["With 2% less and more volume (steps of 0.02 in ln V), and the shape and atoms relaxed, in the same magnetic order, the pressure changes by +2.23 and −2.07 GPa, which is a bulk modulus of 107 GPa. Each 1% of volume changes a by 0.31% and c by 0.37%.", "The integral of the spin density's size, which is 2.17 μB per atom, changes by −1.68% when squeezed and by +1.59% when stretched, so d ln m/d ln V is 0.82. The net moment changes by −0.104 and +0.101 μB per formula unit.", "Its elastic constants didn't settle whether the structure is mechanically stable, and these results are for it with its symmetry kept.", "The remaining notes are on the crystal's structure and ground state.", "The crystal's relaxation moved far from the starting structure.", "The search of magnetic orders also led to another form, with space group Imm2 and 13.26 Å³ per atom, which is 29 meV per atom lower.", "Another structure of this formula, one from Alexandria in space group P4/nmm, lies 52 meV per atom below the crystal."]}, "run_times": {"this_property": ["r²SCAN relaxation in a fixed cell, 5 runs (3 atoms, 6,561 k-points, spin-polarised): from 15 s (1 step) to 26 s (3 steps) on 16 vCPUs (AMD EPYC), summing to 1.8 min."]}}